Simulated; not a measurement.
{"formula": "CuSc6I10", "space_group": "P-1", "property": "orbital make-up of the electronic states", "method": {"name": "r²SCAN+rVV10, with Löwdin's projections of the states", "program": "our DFT code", "known_error": "In our tests on 61 crystals, our DFT code and VASP agreed within 0.05 eV on a centre and 1 point on a share nine times in ten, but another choice of orbitals often changes a share by 10 to 60% of itself, and typically moves a centre by 0.1 eV, or by 0.3 for an early metal's d and 0.7 for a metal's p."}, "notes": ["Our DFT code projects the states on free atoms' orbitals, made orthogonal by Löwdin's method, and our own script averages over energy, so counts and shares are approximate.", "The values leave out spin–orbit coupling.", "The remaining notes are on the crystal's structure and ground state.", "r²SCAN binds monovalent Cu in halides too weakly against divalent Cu and the metal, by 0.3 to 0.5 eV for each Cu atom in our tests against measurement. So it makes the real CuCl, CuBr and CuI unstable, and halides with less Cu too stable."], "values": {"filled_shells": null, "shares_at_the_fermi_level_percent": null}, "structure": {"cell": {"a": 7.16, "b": 9.128, "c": 9.159, "alpha": 107.15, "beta": 96.94, "gamma": 104.55}, "sites": [["Cu", "1a", 0, 0, 0], ["Sc", "2i", 0.0301, 0.7167, 0.9158], ["Sc", "2i", 0.1116, 0.0375, 0.7577], ["Sc", "2i", 0.3511, 0.1237, 0.164], ["I", "2i", 0.0877, 0.3697, 0.8179], ["I", "2i", 0.2093, 0.7351, 0.6466], ["I", "2i", 0.2667, 0.0901, 0.4626], ["I", "2i", 0.3568, 0.4525, 0.2733], ["I", "2i", 0.4544, 0.8142, 0.0942]], "relaxed_in": "r²SCAN+rVV10", "starting_structure": "a guess, made by putting other elements into another crystal's structure, and relaxing or resizing it with learned potentials"}, "ground_state": {"method": "r²SCAN+rVV10", "program": "our DFT code", "energy_above_hull_meV_per_atom": 9, "magnetic_order": "none"}, "notes_on_the_results": {"notes": ["A run for this analysis departs from the ground state's: a moment differs by 0.18 μB. So one of the two isn't converged, or they are in different states. For that reason its figures, which follow, don't count as the crystal's values. Filled states per atom, of the shells that this analysis covers, with their centre, and in brackets their mean energies around the 10% and the 90% mark: Cu 3d, 9.5 electrons at −4.07 eV (−4.33 to −3.81); Sc 3d, 1.8 electrons at −2.74 eV (−6.96 to −0.56); I 5p, 5.3 electrons at −4.43 eV (−5.94 to −3.10). Energies are from the Fermi level, and states are counted down to −12 eV, or −17 for Sc 3d and I 5p. A shell may have gaps between its marks, and a little weight in a distant band can pull either one far out. The d shell of Sc is wide enough to take in part of its neighbours' states, so its count can be too high.", "A run for this analysis departs from the ground state's: a moment differs by 0.18 μB. So one of the two isn't converged, or they are in different states. For that reason its figures, which follow, don't count as the crystal's values. States at the Fermi level, per eV and per atom of each element: Cu 3d 0.452, Sc 3d 1.209 and I 5p 0.029. So the states there are 5% Cu 3d, 86% Sc 3d, 3% I 5p and 5% in other orbitals. The d shell of Sc is wide enough to take in part of its neighbours' states, so its share can be too high. All the states, of both spins, per eV and atom: 0.497 at the Fermi level. Below it they average 0.196 over 0.3 eV and 0.274 over 1.5 eV, and above it 0.723 and 1.161. Within 1.5 eV of the Fermi level, and averaged over about 0.1 eV, that density is highest (2.37) at +1.20 eV. Unaveraged, it is under 0.002, as in a gap or a very light band, from about −2.58 to −1.13 eV.", "The remaining notes are on the crystal's structure and ground state.", "The ground state's Fermi level lies about 0.2 eV above a gap of about 0.5 eV, with 1 electron between them for every 17 atoms."]}, "run_times": {"this_property": ["Our DFT code, r²SCAN+rVV10 single point with density of states, 2 runs (17 atoms, 640-point k-mesh for the density of states, spin-polarised): 12 min (120 k-points) and 23 min (392 k-points) on 16 vCPUs (Intel Xeon)."]}}